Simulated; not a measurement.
{"step": "OH* → H* + O*", "covered_by": "O*, 12 in the cell, or 10.7 a nm²", "face": "Mo(110)", "about": "Part of a network of reactions for the thermal atomic layer deposition of Mo on itself. The slab was cut from the crystal at rev-vdW-DF2's lattice (a = 3.149 Å), and is 6.7 Å thick, with its lowest 50% of atoms held. In rev-vdW-DF2's tests of this slab with Cl, CO and an adatom, a finer k-mesh than the energies' moved an energy of adsorption by up to 0.03 eV (1.5%), a wider cell (where the site was the same) by 0.02 eV (0.8%), and more held layers by 0.02 eV (0.9%), where the percentages are of those energies' mean size. ", "method": "Plane-wave PAW DFT in our DFT code. rev-vdW-DF2 made the structures and vibrations, from starts that learned potentials proposed, and r²SCAN+rVV10, optB88-vdW and RPBE are single points on those structures. optB88-vdW is close kin to rev-vdW-DF2, so their agreement shows little. RPBE has no dispersion, so it binds large fragments too weakly, to the slab and to each other. A star marks what is adsorbed. Energies are electronic, with no zero-point energy unless they say so. PET-MAD ran with D3 dispersion. The slab is Mo64, with its lowest 32 atoms held, in a cell of 1.12 nm² by 22.5 Å, with a dipole correction. Its k-mesh is 2×2 shifted for structures and 3×3 for energies, which are extrapolated from a Gaussian smearing of 0.2 eV. Each energy had a search for lower electronic states. rev-vdW-DF2's also tested for a magnet, and the other methods have spin only where it found one. In a bond or a structure the slab's atoms are marked (s) and the layer's (l), and z is from the slab's highest atom under the layer alone. Atoms count as bonded within 1.22 times the sum of their covalent radii plus 0.1 Å, and hollows of different stacking aren't told apart. Wavenumbers are with the slab held still, so by the reduced mass the stretch of a bond to one of its atoms is too low, by up to about half where that atom is much the lighter. The layer is held still too, so the stretch of a heavy atom's bond to one of its light atoms can be several times too low. The layer's copies are spectators, and whatever the equation names is added to them. Every structure has that same count, which stay whole on the slab but are arranged anew, and its energy is taken against the layer alone, as its own search arranged it, which needn't be the lowest way. What is added can squeeze the spectators into the rest of a small cell, which can cost more than on a wide face at this coverage. Only a metal atom that is added, bare or in a complex, may bond to spectators, and not if one of its ligands is their like. Any other bond to one counts as another species, and so as another step. Whether such a layer would form, or last at a process's temperature, isn't tested here. Each reactant and product is at its lowest found, in a cell of its own with the whole layer.", "the_layer_alone_in_rev-vdW-DF2": {"copies_by_their_bonds": {"O to 3 Mo": 11, "O to 4 Mo": 1}}, "search": "The learned potential PET-MAD began 18 scans and 40 guesses with the bonds half made, tried tops in 96 further arrangements of the spectators, and refined the lowest. DFT tried 3 of its lowest paths, and a lower one may exist. Moves between sites, of the spectators too, are taken to be faster than the step.", "known_errors": ["Against 15 barriers of small molecules on Ru, Rh, Ir and NiAl, derived from measurements (three are those of functionals that match molecular beams, one of them RPBE), the mean absolute error was 0.41 eV (46% of the mean size) in rev-vdW-DF2, 0.50 (55%) in r²SCAN+rVV10, 0.35 (39%) in optB88-vdW and 0.16 (18%) in RPBE. On average rev-vdW-DF2 put the 7 from the gas 0.56 eV (77%) too low, the 5 splittings on the surface 0.29 eV (31%) too low and the 3 recombinations 0.28 eV (22%) too high. In rev-vdW-DF2, 29 differences between them of over 0.2 eV (0.87 on average) were 58% off, and 86% had the right sign. So rev-vdW-DF2 missed our pass mark (0.2 eV and 25%, with differences under 50% off and 85% right in sign). RPBE met it. Trends between faces are barely tested. No measured case had a halogen, a precursor or a large ligand, or was on Mo or a silicide.", "That check is of clean faces. Among spectators only two values were checked, water's binding among O on Ru and CO's barrier to burning among O on Rh (with 0.44 of a layer, against the measured 0.5), and the mean absolute error was 0.18 eV (20% of the mean size) in rev-vdW-DF2, 0.33 (37%) in r²SCAN+rVV10, 0.18 (21%) in optB88-vdW and 0.27 (30%) in RPBE. These are too few for a pass.", "A lower arrangement may exist. A fragment that is no step's reactant has seldom had such a start.", "Of 161 random states and tops on covered faces, a search twice as long from another seed found one lower by over 0.1 eV for 29 (18%), by 1.12 eV at most, and only a higher one for 25. It found one for 1 of the 2 that had none.", "In 14 random cases with no spin in the narrower cells, VASP's r²SCAN+rVV10 gave the saddles' heights over their two ends within 0.008 eV of this program's on average (1.0% of their mean size), and 0.04 eV at worst."], "outcome": "The top is a saddle that was converged on DFT's forces, with a negative curvature along its mode. DFT relaxations from its two sides gave the structures before and after it. Those could stop at 0.05 eV/Å, so either may be a shelf and no true minimum.", "top_above_the_reactants_eV": {"covered": {"rev-vdW-DF2": 1.2, "r²SCAN+rVV10": 1.29, "optB88-vdW": 1.28, "RPBE": 1.15, "range": "0.14 eV, 11% of their mean size (0.09 eV without RPBE)"}, "clean": {"rev-vdW-DF2": 0.65, "r²SCAN+rVV10": 0.69, "optB88-vdW": 0.7, "RPBE": 0.64}}, "top_above_the_products_eV": {"covered": {"rev-vdW-DF2": 1.72, "r²SCAN+rVV10": 1.83, "optB88-vdW": 1.75, "RPBE": 1.7, "range": "0.13 eV, 7% of their mean size (0.11 eV without RPBE)"}, "clean": {"rev-vdW-DF2": 1.76, "r²SCAN+rVV10": 1.86, "optB88-vdW": 1.82, "RPBE": 1.74}}, "reaction_energy_eV": {"covered": {"rev-vdW-DF2": -0.52, "r²SCAN+rVV10": -0.54, "optB88-vdW": -0.47, "RPBE": -0.55, "range": "0.08 eV, 15% of their mean size (0.07 eV without RPBE)", "signs": "agree"}, "clean": {"rev-vdW-DF2": -1.12, "r²SCAN+rVV10": -1.17, "optB88-vdW": -1.12, "RPBE": -1.11}}, "rise_of_the_top_from_the_clean_face_eV": {"r²SCAN+rVV10": 0.7, "optB88-vdW": 0.71, "RPBE": 0.73, "signs": "agree"}, "rates": {"about": "By transition-state theory, at kT/h over the highest in free energy of the top and the two sides, with no tunnelling, diffusion or count of equivalent paths. Where two fragments meet, a constant is per site, and is to be multiplied by both coverages. The adsorbate's atoms vibrate harmonically on a rigid slab, with imaginary modes and those under 50 cm⁻¹ raised to that, which understates the entropy of what is loosely bound. They leave out the layer's own vibrations and the entropy of its arrangements.", "°C": [200, 300, 400], "forward": {"rev-vdW-DF2_zero_point_change_to_the_top_eV": -0.17, "rev-vdW-DF2_prefactor_over_the_top_at_300_°C_per_s": "8.4e+12", "log10_rate_constant_per_s": {"rev-vdW-DF2": [1.9, 3.8, 5.2], "r²SCAN+rVV10": [0.9, 3.0, 4.6], "optB88-vdW": [1.0, 3.1, 4.6], "RPBE": [2.4, 4.3, 5.6], "range": [1.5, 1.3, 1.0], "range_without_RPBE": [1.0, 0.8, 0.6]}}, "backward": {"rev-vdW-DF2_zero_point_change_to_the_top_eV": -0.06, "rev-vdW-DF2_prefactor_over_the_top_at_300_°C_per_s": "1.2e+13", "log10_rate_constant_per_s": {"rev-vdW-DF2": [-4.7, -1.6, 0.7], "r²SCAN+rVV10": [-5.9, -2.5, -0.1], "optB88-vdW": [-5.0, -1.8, 0.4], "RPBE": [-4.5, -1.4, 0.8], "range": [1.4, 1.1, 0.9], "range_without_RPBE": [1.2, 0.9, 0.8]}}}, "in_rev-vdW-DF2": {"apart": {"OH*": "O to 3 Mo", "H*": "H to 2 Mo", "O*": "O to 3 Mo"}, "along_the_path": {"before": {"eV_against_the_top_on_the_structures_mesh": -1.14, "parting_O1–H2_Å": 0.98, "bonded": "O to 3 Mo"}, "top": {"eV_against_the_top_on_the_structures_mesh": 0.0, "parting_O1–H2_Å": 1.28, "bonded": "O to 3 Mo; H to 1 Mo"}, "after": {"eV_against_the_top_on_the_structures_mesh": -1.57, "parting_O1–H2_Å": 2.63, "bonded": "O to 3 Mo; H to 3 Mo"}}, "at_the_top": {"bonds_to_the_slab_Å": {"O1–Mo(s)": [2.05, 2.16, 2.17], "H2–Mo(s)": [1.9]}, "bader_charge_e": -0.81, "bader_charges_e": {"O1": -0.97, "H2": 0.16}, "work_function_eV": {"the_layer_alone": 5.94, "with_it": 6.21}, "wavenumbers_cm-1": "1480i 321 365 507 667 1413", "to_the_nearest_spectators_Å": ["O1–O(l) 2.70", "O1–O(l) 2.71", "O1–O(l) 2.78"], "structure_Å": "O1 0.00 0.00 1.22; H2 0.66 -1.09 1.31; Mo(s) -0.35 -1.59 -0.23; Mo(s) -1.32 0.95 -0.04; Mo(s) 1.40 0.98 -0.10; O(l) 2.70 0.02 1.09; O(l) -2.70 -0.05 1.10; O(l) -0.98 2.60 1.12"}}, "run_times": ["a search for a fragment's layers with the learned potential PET-MAD (89 atoms): 1,288 s on 16 vCPUs (AMD EPYC).", "anneals by molecular dynamics, and relaxations with a learned potential, and not DFT (76 atoms): 125 s on one shared H100.", "relaxations with a learned potential, and not DFT (76 atoms): 2 s on one shared H100.", "rev-vdW-DF2 relaxation of a slab in our DFT code, 5 runs (76 atoms): 40 to 121 s each on 16 vCPUs (AMD EPYC).", "rev-vdW-DF2 single point on a slab in our DFT code, with a search for lower electronic states, 3 runs (76 to 78 atoms): 17 to 285 s each on 16 vCPUs (AMD EPYC).", "a search for a fragment's poses with the learned potential PET-MAD (66 atoms): 62 s on 16 vCPUs (AMD EPYC).", "a search for a step's saddles with the learned potential PET-MAD, 2 runs (66 to 78 atoms): 422 to 939 s each on 16 vCPUs (AMD EPYC).", "a search for a fragment's poses among spectators with the learned potential PET-MAD (78 atoms): 162 s on 16 vCPUs (AMD EPYC).", "rev-vdW-DF2 search for a saddle and its ends in our DFT code, with the learned potential PET-MAD choosing the steps (78 atoms): 657 s on 16 vCPUs (AMD EPYC).", "r²SCAN+rVV10 single point on a slab in our DFT code, with a search for lower electronic states, 2 runs (76 to 78 atoms): 117 to 143 s each on 16 vCPUs (AMD EPYC).", "optB88-vdW single point on a slab in our DFT code, with a search for lower electronic states, 2 runs (76 to 78 atoms): 35 to 37 s each on 16 vCPUs (AMD EPYC).", "RPBE single point on a slab in our DFT code, with a search for lower electronic states, 2 runs (76 to 78 atoms): 26 to 31 s each on 16 vCPUs (AMD EPYC).", "rev-vdW-DF2 force constants of an adsorbate by finite differences in our DFT code (78 atoms): 149 s on 16 vCPUs (AMD EPYC)."]}